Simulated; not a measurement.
{"formula": "Na3Bi2SbS6", "space_group": "C2/m", "property": "refractive index and optical absorption", "method": {"name": "r²SCAN by independent particles, moved to HSE06's gap, without excitons, local fields, phonons or spin–orbit coupling", "program": "dft", "known_error": "In our tests on 54 crystals with direct gaps over 1.2 eV, it missed the refractive index measured below the gap by 3% on average, while Abbe numbers were about a quarter too high, and absorption near the edge was often only half the measured."}, "notes": ["If p, d or f levels of Bi and Sb form a band edge, spin–orbit coupling mixes them, which can brighten a weak or forbidden transition, though not one that parity forbids, and can shrink the spread between polarisations.", "The onsets share the error of HSE06's gap. In our tests on 56 compounds of Tl, Pb or Bi, HSE06 without spin–orbit coupling missed the measured gap by 0.5 eV on average, and was usually too wide.", "Coordinates of k are in the reciprocal axes of the conventional cell.", "The remaining notes are on the crystal's structure and ground state.", "Without spin–orbit coupling, the gap in r²SCAN of a compound of Pb, Bi or Po can be far wider than the real one, as it is in PbTe and Bi₂Te₃.", "With spin–orbit coupling a gap in r²SCAN is usually too narrow, so it needn't be nearer the real one than the gap without."], "caution": "Some of these results are doubtful; see the notes after them.", "structure": {"cell": {"a": 17.78, "b": 4.017, "c": 8.183, "beta": 104.77}, "sites": [["Na", "2a", 0, 0, 0], ["Na", "4i", 0.3332, 0, 0.6672], ["Bi", "4i", 0.3344, 0, 0.1686], ["Sb", "2c", 0, 0, 0.5], ["S", "4i", 0.1616, 0, 0.5858], ["S", "4i", 0.1683, 0, 0.0771], ["S", "4i", 0.498, 0, 0.2628]], "relaxed_in": "r²SCAN", "starting_structure": "a calculated one from the Alexandria database"}, "values": {"refractive_index_at_long_wavelengths": 2.93, "electronic_permittivity": 8.6, "refractive_index_at_589_nm": 3.37, "refractive_index_at_589_nm_by_polarisation": {"at 35° from c": 3.12, "at 50° from a": 3.49, "along b": 3.49}, "birefringence_at_long_wavelengths": 0.255, "birefringence_at_589_nm": 0.37, "abbe_number": null, "onset_of_direct_absorption_at_1_per_μm_eV": 2.26, "onset_above_band_gap_eV": 0.62, "onset_of_direct_absorption_at_10_per_μm_eV": 2.88, "direct_absorption_at_589_nm_per_μm": 0.52, "efficiency_of_an_ideal_solar_cell_0.5_μm_thick_by_direct_absorption_percent": 13.8}, "ground_state": {"method": "r²SCAN", "program": "dft", "energy_above_hull_meV_per_atom": 22, "magnetic_order": "none"}, "notes_on_the_results": {"notes": ["Every transition is moved up by 0.31 eV, which makes the least direct gap 1.98 eV, as in HSE06. The band gap in HSE06 is 1.64 eV, and without phonons nothing is absorbed between the two.", "The transition across r²SCAN's least direct gap, at the zone-boundary point k = (1, 0, −0.5), is weak: its Kane energy 2|p|²/m is 0.41 eV, as a mean over polarisations. The first transition at that point whose mean Kane energy is 1 eV or more lies 0.98 eV higher.", "Some polarisation reaches 1 per μm at 2.03 eV, and at 2.36 eV all of them do, a spread of 0.33 eV. The first polarisation lies at 37° from c and the last along b, 90° apart.", "Up to 9 eV, the mean ε₂, smoothed by 0.1 eV, has peaks of 19 at 4.4 eV and 14 at 5.3 eV.", "Light of 589 nm lies above the direct gap, so the index there is the real part of a complex one, which we haven't tested and which can change fast with the wavelength. The mean index rises by 0.3842 from 656 to 486 nm, for an Abbe number of 6.2, which doesn't count, since the crystal absorbs at or near those wavelengths.", "Sunlight (AM1.5G) offers 24.3 mA/cm² above the band gap of 1.64 eV, of which a film 500 nm thick on a mirror, with no reflection at its front, absorbs 11.3 by direct transitions. With only the radiative loss of a perfect absorber with that gap, a film's efficiency would be 13.8%. With so indirect a gap a real film also absorbs with a phonon's help, as silicon does, and could be far more efficient.", "Spin–orbit coupling, which is left out, narrows the least direct gap by 0.43 eV, and may move the onsets by as much. The absorption at 589 nm could then be much stronger. A solar cell's efficiency could be far from this one."]}, "run_times": {"this_property": ["HSE06 single point with band energies (12 atoms, 80 k-points, bands at 4 k-points): 31 s on 16 vCPUs (Intel Xeon).", "r²SCAN single point with independent-particle optics (12 atoms, 80 k-points, 107 bands, k·p interpolation between the k-points): 81 s on 4 vCPUs (Intel Xeon).", "r²SCAN single point with independent-particle optics (12 atoms, 80 k-points, 1 k-point for the optics, 21 empty bands): 28 s on 4 vCPUs (Intel Xeon).", "Together these used 16 vCPU-minutes."]}}